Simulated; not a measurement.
{"formula": "LuVO4", "space_group": "I4_1/a", "property": "vacancy", "of": {"defect": "O vacancy", "charge": 0}, "method": {"name": "r²SCAN supercell, relaxed in a fixed cell", "program": "dft", "known_error": "In 25 pure metals the vacancy's energy was 0.3 eV from the measured one on average and up to 1.1 eV off, and O's in twelve oxides 0.8 eV and up to 1.9; no alloy or metallic compound was checked, and of magnetic compounds only two oxides, whose O vacancies were 0.3 and 0.9 eV too high."}, "notes": ["It is in a supercell of 108 atoms that repeats every 11.0 Å.", "In the compound the chemical potential of O is at most its element's, and wherever it is lower, the vacancy costs less by as much.", "Only the neutral defect was calculated, though in a crystal with a gap a charged one may cost less.", "The remaining notes are on the crystal's structure and ground state.", "A real form can lie above another if it is made at high pressure or temperature. DFT can also misrank two forms, as r²SCAN puts rutile above anatase, and hcp Co above bcc.", "In our tests on thirteen oxides of pentavalent V, the gap in r²SCAN was from 13% narrower than the measured one to 30% wider, and more often wider."], "values": {"formation_energy_with_its_atom_put_in_its_element_eV": 5.21, "the_same_with_no_atom_moved_eV": 5.69, "element_as": "O₂ molecules", "change_of_net_moment_muB": 2.0}, "structure": {"origin_choice": 2, "cell": {"a": 4.97, "c": 10.992}, "sites": [["Lu", "4a", 0, 0.25, 0.125], ["V", "4b", 0, 0.25, 0.625], ["O", "16f", 0.1502, 0.006, 0.2938]], "relaxed_in": "r²SCAN", "starting_structure": "a calculated one from the Materials Project"}, "ground_state": {"method": "r²SCAN", "program": "dft", "energy_above_hull_meV_per_atom": 21, "magnetic_order": "none"}, "notes_on_the_results": {"notes": ["Relaxing moves the nearest atom, V, by 0.16 Å outwards.", "The crystal's gap in r²SCAN is 2.94 eV, and the vacancy leaves 1.0 electrons in it, about 2.2 eV above the valence band, and 1.0 electrons in levels about 0.2 eV under the conduction band. In so small a cell, the vacancy's energy can lie 0.5 eV from a lone one's.", "A learned potential (PET-OMat) gave DFT its first guess, and found no other low minimum by pushing the atoms around this vacancy.", "The remaining notes are on the crystal's structure and ground state.", "The crystal lies 21 meV per atom above another structure of this formula, a measured one (COD 9013518) in space group I4_1/amd."]}, "run_times": {"this_property": ["The learned potential PET-OMat, relaxations of a supercell with a vacancy (107 atoms, 1 defect position): 84 s on 16 vCPUs (Intel Xeon).", "r²SCAN relaxation in a fixed cell, 4 runs (4 k-points): from 47 s (108 atoms, 5 steps) to 4.6 min (107 atoms, spin-polarised, 9 steps) on 16 vCPUs (AMD EPYC), summing to 8.8 min.", "r²SCAN single point, 5 runs (107 atoms, spin-polarised): from 85 s (4 k-points) to 7.1 min (3×3×3 k-mesh) on 16 vCPUs (AMD EPYC), summing to 13 min.", "r²SCAN single point, 2 runs (12 atoms): 6 s (36 k-points) and 11 s (243 k-points) on 4 vCPUs (AMD EPYC).", "Together these used 6.3 vCPU-hours.", "Its runs, timed or not, include those on the perfect crystal, but not any shared ones behind its element's energy."]}}